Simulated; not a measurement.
{"formula": "Hg2ZrS2", "space_group": "P-3m1", "property": "electric field gradients and quadrupole couplings", "method": {"name": "r²SCAN+rVV10", "program": "dft", "known_error": "These runs use's own PAW data, which differ from the ground state's."}, "notes": ["The gradients are for atoms at rest. Vzz is the tensor's principal value of largest size. A coupling is the size of eQVzz/h, for the isotope's tabulated quadrupole moment Q (Stone, IAEA, INDC(NDS)-0833, 2021).", "Spin–orbit coupling is left out, which can move the gradients at and beside Hg. In our tests it moved some heavy elements' by next to nothing, and Bi's in Bi₂Se₃ by over half.", "We haven't compared a gradient at Hg with measurement, so the known error doesn't cover it."], "caution": "The crystal's structure or ground state is in some doubt; see the notes after the results.", "values": {"sites": {"Hg": {"Vzz_1e21_V_per_m2": -1.74, "asymmetry": 0.0, "Vzz_axis": "along c", "isotope": "201Hg", "quadrupole_coupling_size_MHz": 16.3, "highest_NQR_line_MHz": 8.14}, "Zr": {"Vzz_1e21_V_per_m2": -1.37, "asymmetry": 0.0, "isotope": "91Zr", "quadrupole_coupling_size_MHz": 5.81, "highest_NQR_line_MHz": 1.74}, "S": {"Vzz_1e21_V_per_m2": 1.02, "asymmetry": 0.0, "isotope": "33S", "quadrupole_coupling_size_MHz": 1.71, "highest_NQR_line_MHz": 0.855}}}, "structure": {"cell": {"a": 3.618, "c": 11.072}, "sites": [["Hg", "2d", "1/3", "2/3", 0.387], ["Zr", "1a", 0, 0, 0], ["S", "2d", "1/3", "2/3", 0.8663]], "relaxed_in": "r²SCAN+rVV10", "starting_structure": "a calculated one from the Alexandria database"}, "ground_state": {"method": "r²SCAN+rVV10", "program": "dft", "energy_above_hull_meV_per_atom": 40, "magnetic_order": "none"}, "notes_on_the_results": {"notes": ["The remaining notes are on the crystal's structure and ground state.", "The crystal's relaxation began in space group C2/m with 5 atoms in the primitive cell, and ended within 0.03 Å of the higher symmetry of space group P-3m1.", "In r²SCAN+rVV10, a gap as narrow as this crystal's is often half the real one, or less."]}, "run_times": {"this_property": ["r²SCAN+rVV10 single point with electric field gradients (5 atoms, 300 k-points): 16 s on 4 vCPUs (Intel Xeon)."]}}